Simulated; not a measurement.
{"material": "amorphous Zr₆₂B₃₈", "nominal_atomic_percent": {"B": 38.0, "Zr": 62.0}, "how_its_cells_were_made": "The learned potential PET-MAD-S 1.6 cooled 6 melts of about 100 atoms (starting temperature 3700 to 4000 K) at 100 to 110 K/ps, with its pressure corrected to DFT's, to 45% of their starting temperature, and then to 300 K in a few ps. VASP, in r²SCAN at one k-point, without spin, then relaxed each glass's atoms and volume at 0 K. So fast a quench leaves more disorder than a real glass has, and the composition may really crystallise or unmix.", "cell": "Number 1 of 6. One cell's values scatter about the glass's.", "atoms_in_the_cell": {"B": 38, "Zr": 62}, "structure": {"method": "A learned potential's quench, relaxed in r²SCAN by VASP.", "cubic_cell_side_angstrom": 11.861, "positions_angstrom": {"B": [[8.99, 1.38, 9.62], [8.52, 2.8, 1.27], [0.52, 3.71, 5.43], [5.94, 7.86, 5.44], [11.67, 6.42, 9.9], [10.77, 8.82, 6.9], [3.5, 3.73, 1.91], [11.14, 9.16, 8.5], [4.65, 10.18, 7.94], [8.47, 10.21, 10.42], [10.52, 0.69, 5.07], [6.83, 4.65, 7.5], [10.14, 5.69, 9.76], [5.94, 0.56, 4.93], [2.03, 2.84, 5.67], [4.69, 0.77, 6.03], [8.23, 11.62, 9.35], [4.96, 8.58, 1.48], [7.31, 8.87, 5.82], [9.08, 10.38, 2.84], [11.41, 4.37, 6.72], [4.12, 11.71, 7.39], [10.59, 1.89, 9.12], [5.26, 9.73, 0.3], [0.85, 10.23, 1.0], [2.46, 6.6, 5.27], [6.54, 5.78, 10.86], [5.34, 11.41, 0.13], [7.6, 7.14, 11.29], [1.84, 7.05, 3.74], [7.55, 8.56, 10.09], [0.74, 11.04, 11.32], [7.79, 11.31, 2.3], [9.86, 8.99, 2.45], [2.11, 2.75, 2.21], [2.47, 3.78, 9.27], [7.13, 3.81, 1.46], [3.77, 2.91, 9.98]], "Zr": [[0.22, 2.01, 7.13], [11.61, 5.75, 0.23], [6.01, 8.14, 7.81], [5.19, 4.11, 11.84], [9.9, 3.05, 5.1], [6.66, 2.84, 5.85], [11.43, 3.66, 2.14], [1.05, 8.62, 5.42], [8.71, 9.51, 7.9], [9.35, 6.92, 1.68], [5.44, 4.48, 3.19], [9.72, 1.1, 2.57], [0.65, 8.74, 10.54], [11.49, 5.8, 4.53], [3.25, 6.36, 1.28], [8.1, 11.29, 4.87], [10.95, 6.66, 7.66], [5.0, 10.14, 5.53], [1.86, 5.01, 7.03], [8.58, 4.47, 3.16], [0.4, 8.12, 2.11], [7.86, 6.21, 5.8], [7.86, 6.29, 8.97], [10.41, 2.2, 11.49], [2.26, 10.59, 8.65], [2.44, 10.35, 3.01], [4.54, 0.7, 9.86], [10.67, 11.33, 9.71], [2.35, 4.61, 3.85], [2.2, 6.29, 10.09], [7.52, 9.36, 0.65], [5.34, 10.96, 2.52], [8.57, 4.63, 11.47], [3.28, 7.92, 7.36], [3.58, 2.37, 7.47], [0.93, 0.8, 1.21], [7.61, 0.7, 11.73], [2.28, 11.81, 5.8], [6.76, 2.8, 9.34], [6.5, 6.39, 1.44], [0.05, 4.05, 9.46], [11.42, 10.97, 6.75], [6.05, 10.36, 9.95], [7.16, 8.66, 3.47], [10.34, 10.45, 0.63], [9.22, 0.9, 7.27], [9.81, 8.45, 4.87], [5.13, 7.66, 10.86], [4.8, 5.64, 6.02], [11.43, 10.71, 3.53], [0.69, 1.69, 4.03], [1.57, 1.27, 10.01], [6.74, 1.75, 2.82], [9.85, 8.01, 10.54], [4.03, 1.49, 0.96], [6.47, 0.13, 7.49], [3.04, 10.3, 11.84], [2.08, 3.66, 11.79], [4.68, 5.08, 8.91], [3.87, 1.86, 4.04], [4.14, 7.72, 3.73], [9.27, 3.79, 8.02]]}}, "density": {"method": "The volume that VASP's r²SCAN gave after the learned potential's quench.", "known_error": "Against 31 measured amorphous metals it was 3% high on average, and its root-mean-square error in a change was 9%.", "g_per_cm3": 6.04}, "resistivity": {"method": "Calculated by the Kubo–Greenwood formula, in r²SCAN without spin, by our plane-wave PAW DFT code, at 500 eV on a shifted 3×3×3 mesh. The formula's delta function is broadened to a half-width of 0.1 eV at 1/e of its height. The conductivity is averaged over the axes. The structure is VASP's relaxed one, with no thermal motion, so the temperature enters only by the Fermi function. Spin–orbit coupling, localisation beyond the cell, and a real sample's impurities, voids and surfaces are left out.", "known_error": "It narrowly missed our bar on 93 measured amorphous metals with under 40% of Mn, Fe and Co. It was about 10% low on average, and the root-mean-square error of the logarithm was 26% (32% among films), against 53% for one constant. By a split made afterwards, the 71 that are based on transition metals give 21% against 28%, with 83% of clearly different pairs in the right order, where our bar is 85%. All ten that measure over 300 µΩ cm came out at 0.4 to 0.7 of that. Only one of the 93 held nitrogen, and none was a boride or phosphide of an early transition metal.", "at_300_k_microohm_cm": 205.0, "at_other_broadenings_microohm_cm": {"0.05 eV": 209.0, "0.2 eV": 206.0, "0.4 eV": 194.0}, "notes_on_the_results": {"cautions": ["The ten checked alloys that were calculated at over 200 µΩ cm came out at 0.5 to 1.4 of their measured values, and mostly too low."]}}, "density_of_states": {"method": "Our sums over the same levels, in r²SCAN without spin, by our plane-wave PAW DFT code, each broadened by exp(−x²/s²) with s = 0.15 eV, and counting both spins.", "known_error": "It wasn't checked against measurements. A measured Sommerfeld coefficient is larger than the bare one, by the electrons' coupling to vibrations and spins.", "at_the_fermi_level_per_ev_and_atom": 0.65}, "run_times": ["r²SCAN ground state and Kubo–Greenwood sums in our DFT code (100 atoms): 185 s on 16 vCPUs (AMD EPYC)."]}